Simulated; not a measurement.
{"formula": "Fe6IrGe", "space_group": "R-3m", "property": "Mössbauer parameters", "of": {"nucleus": "193Ir"}, "method": {"name": "r²SCAN", "program": "dft", "known_error": "These runs use the DFT code's usual PAW data, as the ground state did."}, "notes": ["The hyperfine field rests on the calculated magnetic order, leaves out its orbital and dipolar parts, which can be as large, and isn't given as a value. It has hardly been tested at this nucleus, and may be several times off.", "Spin–orbit coupling is left out, which can move the gradients at and beside Ir. In our tests it moved some heavy elements' by next to nothing, and Bi's in Bi₂Se₃ by over half.", "The gradients are those of the magnetic state, whose order, uneven filling of the orbitals or slight distortion can give a site a gradient or an asymmetry that the structure's symmetry forbids.", "The remaining notes are on the crystal's structure and ground state.", "r²SCAN puts the magnetic metals Cr, Fe and Co too low in energy beside many of their compounds, so one that has been made can seem unstable, most of all where that element is among its competing phases.", "The magnetic orders were compared without spin–orbit coupling, which is strong on Ir, and can change which is lowest.", "r²SCAN can give a metal moments that are too large, or that the real one lacks, and can choose the wrong order."], "structure": {"cell": {"a": 4.126, "c": 20.359}, "sites": [["Fe", "6c", 0, 0, 0.1247], ["Fe", "6c", 0, 0, 0.2476], ["Fe", "6c", 0, 0, 0.3749], ["Ir", "3a", 0, 0, 0], ["Ge", "3b", 0, 0, 0.5]], "relaxed_in": "r²SCAN", "starting_structure": "a calculated one from the Alexandria database"}, "values": {"sites": {"Ir": {"isomer_shift_mm_per_s": 0.88, "quadrupole_splitting_mm_per_s": -0.48, "Vzz_1e21_V_per_m2": -3.09, "asymmetry": 0, "Vzz_axis": "along c (towards a neighbouring Fe)", "contact_hyperfine_field_T": null}}}, "ground_state": {"method": "r²SCAN", "program": "dft", "energy_above_hull_meV_per_atom": 38, "magnetic_order": "ferromagnetic"}, "notes_on_the_results": {"notes": ["The parameters are for atoms at rest. Velocities are for the γ ray of 73 keV. The splitting has the sign of eQVzz, for the ground level's tabulated quadrupole moment Q of +751 mb (Stone, IAEA, INDC(NDS)-0833, 2021).", "At Ir the calculation gives a contact hyperfine field of −143.5 T, counted as positive along the crystal's net spin moment.", "By Löwdin's projections in the DFT code, Ir's d orbitals hold 8.12 electrons, and dxy + dx²−y² − (dxz + dyz)/2 − dz² is +0.01, with z along the axis of Vzz. These counts move charge from anions to cations, so they compare only between sites with like neighbours, and to about 0.03 electron. A positive imbalance makes Vzz more positive, but uneven p orbitals, which aren't counted, often outweigh it.", "The isomer shift is against Ir metal, from the density at the nucleus by a straight line that is fitted to the measured shifts of 7 sites. So few sites make the known error itself unsure, and five of them are complex ions, which we calculated in salts of our own choice."]}, "run_times": {"this_property": ["r²SCAN single point with electric field gradients (8 atoms, 4,000 k-points, spin-polarised): 99 s on 16 vCPUs (Intel Xeon).", "r²SCAN single point with electric field gradients on a coarser k-mesh as a check (8 atoms, 2,048 k-points, spin-polarised): 5.4 min on 4 vCPUs (Intel Xeon).", "r²SCAN single point (8 atoms, 864 k-points, spin-polarised): 1.8 min on 4 vCPUs (Intel Xeon).", "Together these used 55 vCPU-minutes."]}}